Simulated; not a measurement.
{"formula": "MnCmO3", "space_group": "Pnma", "property": "band gap", "method": {"name": "HSE06, without phonons or spin–orbit coupling, but for the values that name the coupling", "program": "dft", "known_error": "We have no test on such magnets, and in our tests on four magnetic dioxides of actinides HSE06 missed the measured gap by 0.3 eV on average."}, "notes": ["HSE06 can hold up moments and open a false gap in a compound that is really a metal, as many with one d electron or a mixed valence are.", "That is with the moments along c, and is only an estimate, since a magnet's band edges may be other states in the two methods.", "Coordinates of k are in the reciprocal axes of the conventional cell.", "The remaining notes are on the crystal's structure and ground state.", "Nearly all the compounds of Cm from which the hull is built are copies of like elements' compounds, so a missing competing phase is likelier than usual.", "r²SCAN+U can choose the wrong magnetic order, or give one to a crystal that really has none."], "structure": {"cell": {"a": 5.888, "b": 7.538, "c": 5.391}, "sites": [["Mn", "4a", 0, 0, 0], ["Cm", "4c", 0.077, 0.25, 0.4837], ["O", "4c", 0.4735, 0.25, 0.5978], ["O", "8d", 0.1792, 0.5483, 0.7104]], "relaxed_in": "r²SCAN+U (U = 1.7 eV on Mn)", "starting_structure": "a guess, made by putting other elements into another crystal's structure, with its cell estimated from like compounds, by learned potentials and a fit to DFT's volumes"}, "values": {"band_gap_eV": 1.74, "gap_type": "direct", "valence_top_at": "Γ", "conduction_bottom_at": "Γ", "least_direct_gap_eV": 1.74, "band_gap_with_spin_orbit_eV": 1.74, "sizes_of_the_largest_moments_within_atomic_spheres_μB": {"Cm": 6.42, "Mn": 3.33}}, "ground_state": {"method": "r²SCAN+U", "program": "dft", "energy_above_hull_meV_per_atom": 0, "band_gap_eV": 0.41, "band_gap_with_spin_orbit_eV": 0.41, "magnetic_order": "ferrimagnetic"}, "notes_on_the_results": {"notes": ["Both edges belong to the minority spin.", "The valence bands are as high at a point near k = (0, 0, 0.18), to within 0.01 eV.", "Spin–orbit coupling doesn't change the gap in r²SCAN+U on this structure, and so is taken not to change HSE06's.", "The coupling changes the ground state's gap by at most a third, and on average narrows its direct gaps by under a third of the least one, so the bands are taken not to be inverted by it.", "The remaining notes are on the crystal's structure and ground state.", "The crystal's relaxation began in space group P2_1/c with 20 atoms in the primitive cell, and ended within 0.03 Å of the higher symmetry of space group Pnma."]}, "run_times": {"this_property": ["HSE06 single point with band energies (20 atoms, 36 k-points, bands at 5 k-points, spin-polarised): 4.4 min on 16 vCPUs (Intel Xeon)."]}}